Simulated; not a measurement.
{"formula": "Cu2SiSeS2", "space_group": "Imm2", "property": "Pockels effect", "method": {"name": "r²SCAN perturbation theory for χ⁽²⁾, the Raman tensors, the Born charges and the vibrations at Γ, in a clamped cell at 0 K and at low optical frequency", "program": "The DFT code, with our own scripts for combining those by Veithen, Gonze and Ghosez's formula", "known_error": "The error of these figures isn't known, since our tests against measurement counted no such run."}, "notes": ["Copper's filled 3d levels lie too high in r²SCAN, which often makes the gap far too narrow, so the electrons' response may be several times too large.", "The remaining notes are on the crystal's structure and ground state.", "r²SCAN puts Cu's and Ag's filled d levels too high, so such a compound's gap is typically 0.6 to 1.1 eV too narrow, and can close."], "caution": "Some of these results are doubtful; see the notes after them.", "values": {"largest_r_pm_per_V": null, "largest_n3r_pm_per_V": null, "largest_n3r_over_the_permittivity_along_the_field_pm_per_V": null}, "structure": {"cell": {"a": 3.745, "b": 11.056, "c": 5.371}, "sites": [["Cu", "4d", 0, 0.3252, 0], ["Si", "2a", 0, 0, 0.0602], ["Se", "2b", 0, 0.5, 0.2856], ["S", "4d", 0, 0.1631, 0.2632]], "relaxed_in": "r²SCAN", "starting_structure": "a calculated one, made by putting other elements into a structure from the Materials Project or the Crystallography Open Database and relaxing it with the learned potential PET-OMat"}, "ground_state": {"method": "r²SCAN", "program": "dft", "energy_above_hull_meV_per_atom": 5, "magnetic_order": "none"}, "notes_on_the_results": {"notes": ["This run failed a check, so its figures are only in these notes, as calculated, and aren't given as values. In r²SCAN the least direct gap is only 0.57 eV, which is too small for us to rely on a response of third order.", "The electrons' response keeps r²SCAN's own gap, which is about 0.6 eV on its k-mesh, though a mesh can miss the band edges. The cell is clamped, as above its acoustic resonances, so the part that a piezoelectric strain adds is left out.", "r in pm/V, with its electrons' and its ions' parts in brackets, and x, y and z along a, b and c: r₅₁ = −10.2 (−8.63, −1.61), r₄₂ = −5.85 (−4.74, −1.11), r₁₃ = −5.81 (−8.23, +2.43), r₂₃ = −4.89 (−4.92, +0.04), r₃₃ = −1.61 (−2.42, +0.81), and symmetry gives the rest.", "The largest coefficient for any polarisation of the light and direction of the field is 10.9 pm/V, for light polarised at θ = 47° from z and φ = 0° from x, and a field at θ = 69° from z and φ = 0° from x. The clamped permittivity along that field is 12.2.", "Of that coefficient, taken as positive, the electrons give +10.0 pm/V and the ions +0.90. The ions' largest parts come from the vibrations at 286 cm⁻¹ (+1.03 pm/V, with its kinetic energy 66% on Si, 16% on S and 14% on Se), 493 cm⁻¹ (−0.50 pm/V, with 56% on Si and 42% on S) and 269 cm⁻¹ (+0.46 pm/V, with 58% on S, 19% on Cu, 11% on Si and 11% on Se).", "The electrons' refractive index n at low frequency is 3.012 for light polarised along a, 2.886 along b and 2.942 along c. A field E changes the refractive index n by −n³rE/2.", "The product n³r reaches 289 pm/V, for about the same light and field as r.", "The ratio of n³r to the clamped permittivity along the field reaches 24.2 pm/V, for light polarised at θ = 50° from z and φ = 1° from x, and a field at θ = 56° from z and φ = 1° from x. There n is 2.982, the clamped permittivity is 11.6, and r is 10.6 pm/V, of which the electrons give +10.3 pm/V and the ions +0.31. The ions' largest parts come from the vibrations at 286 cm⁻¹ (+0.90 pm/V, with its kinetic energy 66% on Si, 16% on S and 14% on Se) and 493 cm⁻¹ (−0.82 pm/V, with 56% on Si and 42% on S)."]}, "run_times": {"this_property": ["r²SCAN DFPT Raman tensors and χ⁽²⁾ with their ground state (6 atoms, 72 k-points, 576-point k-mesh for the density and further k-points of its own for the field's response): 6.2 min on 16 vCPUs (AMD EPYC).", "r²SCAN DFPT Γ-point phonons, permittivity and Born charges with their ground state (6 atoms, 320 k-points, further k-points of its own for the field's response): 2.4 min on 4 vCPUs (Intel Xeon 6975P-C).", "Together these used 1.8 vCPU-hours."]}}